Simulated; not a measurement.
{"formula": "ZrMn6GaSn5", "space_group": "P-6m2", "property": "altermagnetism and spin splitting", "method": {"name": "r²SCAN", "program": "dft", "known_error": "Its classing of a given order agreed with a second analysis for all 137 antiferromagnets in our tests, so it is as sure as the calculated order and structure."}, "notes": ["In the calculated order, spins are parallel out to 2.70 Å, and opposed in 2/3 of the Mn–Mn pairs at 2.81 Å. The real crystal's pattern can be another.", "The values leave out spin–orbit coupling.", "The remaining notes are on the crystal's structure and ground state.", "r²SCAN puts grey tin, the reference for Sn, about 0.1 eV per atom too far below white tin, the metal (against the real difference in Mehl et al., arXiv:2010.07168). So a metal's formation energy can be about 0.1 eV too high for each Sn atom, as our fit to measured intermetallics also finds, with a wide scatter. That changes its energy above the hull only where elemental Sn is a competing phase.", "r²SCAN can give a metal moments that are too large, or that the real one lacks, and can choose the wrong order.", "r²SCAN's large moments on Mn made several metals' volumes over 5% too large in our tests."], "caution": "The crystal's structure or ground state is in some doubt; see the notes after the results.", "values": {"is_altermagnet": false, "largest_spin_moment_within_a_sphere_μB": 3.52, "best_other_order_less_best_altermagnet_meV_per_magnetic_atom": -29}, "structure": {"cell": {"a": 5.506, "c": 8.987}, "sites": [["Zr", "1a", 0, 0, 0], ["Mn", "6n", 0.4966, 0.5034, 0.2395], ["Ga", "1c", "1/3", "2/3", 0], ["Sn", "1d", "1/3", "2/3", 0.5], ["Sn", "1e", "2/3", "1/3", 0], ["Sn", "1f", "2/3", "1/3", 0.5], ["Sn", "2g", 0, 0, 0.3302]], "relaxed_in": "r²SCAN", "starting_structure": "a calculated one from the Materials Project"}, "ground_state": {"method": "r²SCAN", "program": "dft", "energy_above_hull_meV_per_atom": 18, "magnetic_order": "antiferromagnetic"}, "notes_on_the_results": {"notes": ["It isn't an altermagnet, since a translation takes one spin's atoms to the other's, which makes the two spins' bands the same at every k-point. Of the orders that were searched, the best altermagnet lies 29 meV per Mn higher. That compares the best order of each sort on the structure and k-points of the search's rougher runs, and so leaves out what each gains by relaxing.", "The remaining notes are on the crystal's structure and ground state.", "In its magnetic order, a distortion strains the crystal by up to 0.4% and shifts atoms by up to 0.08 Å, which is averaged out in the structure that is given."]}}